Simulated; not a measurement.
{"formula": "C6H6NO8PrS", "space_group": "P-1", "property": "effective masses", "method": {"name": "r²SCAN+rVV10 without spin–orbit coupling or phonons, as the bare bands' conductivity masses, averaged over each edge's carriers at 300 K", "program": "Our DFT code and BoltzTraP2 26.3.1"}, "notes": ["A carrier's mass is the harmonic mean over directions.", "The distance to the next band is the least at one k-point, among the states within 0.1 eV of the edge.", "A density-of-states mass gives the effective density of states at 300 K, and can lie under the conductivity mass where a band isn't parabolic.", "Real 4f levels, which are left out, can lie within the gap, and then take the place of a band edge.", "Values are capped at 50 mₑ. A heavier mass is only rough, and the interpolation's noise can make it far too light.", "Coordinates of k are in the reciprocal axes of the conventional cell.", "The remaining notes are on the crystal's structure and ground state.", "Pr is calculated as trivalent, with its 4f electrons held in the core, so their moment and levels are left out. Its PAW file is pslibrary's, regenerated with an added f projector that was set by agreement with VASP.", "Pr's filled 4f level can really lie above the anions' bands, and narrow the gap greatly.", "The gap in r²SCAN+rVV10 is usually too narrow, unless a real 4f level lies inside it."], "caution": "Some of these results are doubtful; see the notes after them.", "values": {"electron_mass_mₑ": 6.7, "electron_masses_by_direction_mₑ": {"at 5° from c": 2.6, "at 21° from [1−10]": 25, "at 18° from [110]": "over 50"}, "electron_density_of_states_mass_mₑ": 8.8, "effective_density_of_conduction_states_at_300_K_per_cm3": 6.6e+20, "conduction_bottom_at": "zone-boundary point k = (0.5, 0, 0)", "distance_to_the_next_conduction_band_eV": 0.07, "hole_mass_mₑ": 15, "hole_masses_by_direction_mₑ": {"at 10° from c": 9.7, "at 6° from a": 10, "normal to the ac plane": "over 50"}, "hole_density_of_states_mass_mₑ": 12, "effective_density_of_valence_states_at_300_K_per_cm3": 1e+21, "valence_top_at": "zone-boundary point k = (0.5, −0.5, 0)", "distance_to_the_next_valence_band_eV": 0.07}, "structure": {"cell": {"a": 6.567, "b": 7.254, "c": 10.306, "alpha": 102.79, "beta": 93.67, "gamma": 91.84}, "sites": [["N", "2i", 0.1988, 0.1272, 0.1465], ["H", "2i", 0.1448, 0.4608, 0.7225], ["H", "2i", 0.1831, 0.8448, 0.1509], ["H", "2i", 0.2227, 0.407, 0.1376], ["H", "2i", 0.3112, 0.6104, 0.6977], ["H", "2i", 0.2946, 0.3261, 0.892], ["H", "2i", 0.2694, 0.7414, 0.9112], ["Pr", "2i", 0.3314, 0.2338, 0.4857], ["C", "2i", 0.2135, 0.9423, 0.0878], ["C", "2i", 0.2351, 0.2646, 0.0795], ["C", "2i", 0.2585, 0.8903, 0.9562], ["C", "2i", 0.273, 0.2165, 0.9469], ["C", "2i", 0.2838, 0.027, 0.8822], ["C", "2i", 0.3238, 0.9807, 0.7374], ["O", "2i", 0.0392, 0.7382, 0.4949], ["O", "2i", 0.1053, 0.6366, 0.262], ["O", "2i", 0.1403, 0.1741, 0.2676], ["O", "2i", 0.2865, 0.4781, 0.7015], ["O", "2i", 0.263, 0.0957, 0.6718], ["O", "2i", 0.3328, 0.8749, 0.4093], ["O", "2i", 0.3377, 0.5597, 0.4344], ["O", "2i", 0.4208, 0.8338, 0.6939], ["S", "2i", 0.1956, 0.7019, 0.3983]], "relaxed_in": "r²SCAN+rVV10", "starting_structure": "a measured one from the Crystallography Open Database"}, "ground_state": {"method": "r²SCAN+rVV10", "program": "our DFT code", "energy_above_hull_meV_per_atom": 206, "magnetic_order_without_4f_moments": "none"}, "notes_on_the_results": {"notes": ["Electrons, whose edge lies at the zone-boundary point k = (0.5, 0, 0): 2.56 mₑ at 5° from c, 24.9 at 21° from [1−10] and 68 at 18° from [110], with a harmonic mean of 6.74. Their density-of-states mass, with all bands and valleys, is 8.83 mₑ. At the edge's own wavevector, the next band lies 0.12 eV higher. Among the states within 0.1 eV of the edge, that vertical distance falls to about 0.07 eV.", "The valence band comes within 0.02 eV of its top at the zone-boundary point k = (0.5, 0, 0) too.", "Holes, whose edge lies at the zone-boundary point k = (0.5, −0.5, 0): 9.65 mₑ at 10° from c, 10.5 at 6° from a and 440 normal to the ac plane, with a harmonic mean of 14.9. Their band comes within 0.02 eV of that edge at the zone-boundary point k = (0.5, 0, 0), where the gap counts as direct. Their density-of-states mass, with all bands and valleys, is 11.8 mₑ. At the edge's own wavevector, the next band lies 0.19 eV lower. Among the states within 0.1 eV of the edge, that vertical distance falls to about 0.07 eV."], "on_the_method": {"known_error": "We have no test on bands as narrow as its electrons' and holes', whose masses depend strongly on the functional, and whose real carriers often hop as small polarons."}}, "run_times": {"this_property": ["Our DFT code, r²SCAN+rVV10 single point with band energies, 6 runs (46 atoms, 24 k-points): from 9 s (bands at 1 k-point) to 46 s (bands at 320 k-points) on 16 vCPUs (AMD EPYC), summing to 2.8 min.", "BoltzTraP2, band interpolation and Boltzmann transport (46 atoms, 4 bands, 377 irreducible k-points): 5 s on 4 vCPUs (Intel Xeon).", "Together these used 44 vCPU-minutes."]}}